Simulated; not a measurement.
{"formula": "ZrPt6Cu5", "space_group": "Cmmm", "property": "electric field gradients and quadrupole couplings", "method": {"name": "r²SCAN", "program": "dft", "known_error": "These runs use's own PAW data, which differ from the ground state's."}, "notes": ["The gradients are for atoms at rest. Vzz is the tensor's principal value of largest size. A coupling is the size of eQVzz/h, for the isotope's tabulated quadrupole moment Q (Stone, IAEA, INDC(NDS)-0833, 2021). A site's number counts its element's sites in the structure's order.", "Spin–orbit coupling is left out, which can move the gradients at and beside Pt. In our tests it moved some heavy elements' by next to nothing, and Bi's in Bi₂Se₃ by over half."], "caution": "Some of these results are doubtful; see the notes after them.", "values": {"sites": {"Zr": {"Vzz_1e21_V_per_m2": -4.99, "asymmetry": 0.47, "isotope": "91Zr", "quadrupole_coupling_size_MHz": 21.2, "highest_NQR_line_MHz": 6.12}, "Pt1": {"Vzz_1e21_V_per_m2": 16.2, "asymmetry": 0.47, "Vzz_axis": "along c"}, "Pt2": {"Vzz_1e21_V_per_m2": 13.5, "asymmetry": 0.18, "Vzz_axis": "at 66° to its shortest bond (to Cu)"}, "Cu1": {"Vzz_1e21_V_per_m2": 1.14, "asymmetry": 0.27, "isotope": "63Cu", "quadrupole_coupling_size_MHz": 6.05, "highest_NQR_line_MHz": 3.06}, "Cu2": {"Vzz_1e21_V_per_m2": -2.02, "asymmetry": 0.28, "isotope": "63Cu", "quadrupole_coupling_size_MHz": 10.7, "highest_NQR_line_MHz": 5.44}, "Cu3": {"Vzz_1e21_V_per_m2": -1.51, "asymmetry": 0.48, "isotope": "63Cu", "quadrupole_coupling_size_MHz": 8.02, "highest_NQR_line_MHz": 4.17}}}, "structure": {"cell": {"a": 3.939, "b": 11.786, "c": 7.348}, "sites": [["Zr", "2a", 0, 0, 0], ["Pt", "4l", 0, 0.5, 0.255], ["Pt", "8n", 0, 0.1689, 0.2583], ["Cu", "2d", 0, 0, 0.5], ["Cu", "4i", 0, 0.325, 0], ["Cu", "4j", 0, 0.3378, 0.5]], "relaxed_in": "r²SCAN", "starting_structure": "a calculated one from the Alexandria database"}, "ground_state": {"method": "r²SCAN", "program": "dft", "energy_above_hull_meV_per_atom": 37, "magnetic_order": "none"}, "notes_on_the_results": {"notes": ["By Löwdin's projections in the DFT code, Pt1's d orbitals hold 9.08 electrons, and dxy + dx²−y² − (dxz + dyz)/2 − dz² is −0.04, with z along the axis of Vzz; Pt2's d orbitals hold 9.12 electrons, and dxy + dx²−y² − (dxz + dyz)/2 − dz² is −0.03, with z along the axis of Vzz. These counts move charge from anions to cations, so they compare only between sites with like neighbours, and to about 0.03 electron. A positive imbalance makes Vzz more positive, but uneven p orbitals, which aren't counted, often outweigh it.", "The gradient at Pt1 and Pt2 is what is left of large parts that cancel.", "At Zr, Cu1, Cu2 and Cu3, a coarser mesh of k-points may change the gradient by up to a quarter, or by 0.04 × 10²¹ V/m² where it is small.", "We haven't compared a gradient at Pt1 and Pt2 with measurement, so the known error doesn't cover it."]}, "run_times": {"this_property": ["r²SCAN single point with electric field gradients (12 atoms, 1,080 k-points): 1.8 min on 4 vCPUs (Intel Xeon).", "r²SCAN single point with electric field gradients on a coarser k-mesh as a check (12 atoms, 540 k-points): 54 s on 4 vCPUs (Intel Xeon).", "r²SCAN single point (12 atoms, 540 k-points): 17 s on 16 vCPUs (AMD EPYC).", "Together these used 15 vCPU-minutes."]}}